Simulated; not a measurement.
{"formula": "RuPtAg", "space_group": "P4/nmm", "property": "optical response and colour of a metal", "method": {"name": "r²SCAN", "program": "dft", "known_error": "In our tests on 21 metals, its reflectance near 633 nm missed the measured one by 4 percentage points in the median, but by 19 to 28 in copper, TiN and AuAl₂, and in an earlier test by 38 in VN."}, "notes": ["The spectrum is that of independent particles, without local fields or spin–orbit coupling. The free electrons' damping isn't calculated, but taken as 0.1 eV. The transitions between bands are smeared by 0.1 eV, and their lifetimes, which would smooth peaks and dips, are left out.", "A reflectance is a flat surface's at normal incidence, and the colour is that of its mirror reflection in daylight. They and ε are means over polarisations. The film is free-standing and has that mean ε, and the sunlight is AM1.5G. The sphere is far smaller than the wavelength, and a value for a range is a mean over photon energy. The dip is the lowest clear local minimum from 390 to 750 nm, and its place is only rough.", "r²SCAN puts the filled d bands of Ag too high, so any transitions from them begin too low, in a true metal by some tenths of an eV.", "The lowest plasmon is taken as the first energy at which ε₁ rises through zero with an ε₂ under 2, or under 5 if that zero is sharp."], "structure": {"origin_choice": 2, "cell": {"a": 2.744, "c": 12.124}, "sites": [["Ru", "2c", 0.25, 0.25, 0.072], ["Pt", "2c", 0.25, 0.25, 0.768], ["Ag", "2c", 0.25, 0.25, 0.4097]], "relaxed_in": "r²SCAN", "starting_structure": "a calculated one from the Alexandria database"}, "values": {"unscreened_plasma_energy_of_free_electrons_eV": 6.45, "least_unscreened_plasma_energy_over_polarisations_eV": 4.15, "polarisation_of_plasmon_and_onset": "across c", "lowest_plasmon_eV": null, "interband_onset_eV": null, "reflectance_percent": {"450 nm": 68, "550 nm": 77, "633 nm": 75, "650 nm": 75}, "permittivity_at_633_nm": {"ε1": -24, "ε2": 35}, "dip_in_reflectance": {"wavelength_nm": 420, "reflectance_percent": 66}, "interband_ε2": {"0.5 eV": 114, "0.75 eV": 93, "1 eV": 71, "1.25 eV": 51, "1.5 eV": 47, "2 eV": 33, "3 eV": 16, "5 eV": 4.4}, "plasmonic_quality_−ε1/ε2_at_633_nm": 0.68, "colour_CIELAB": {"L*": 90, "a*": -3, "b*": 6, "C*": 6}, "sunlight_absorbed_by_an_opaque_piece_percent": 24, "daylight_through_a_10_nm_film_percent": 13, "width_of_hyperbolic_range_eV": 0.0, "absorption_of_a_small_sphere_in_water_um2_per_um3": {"400 to 700 nm": 9.7, "700 to 1350 nm": 2.4}, "mean_interband_ε2_from_800_to_2500_nm": 72}, "ground_state": {"method": "r²SCAN", "program": "dft", "energy_above_hull_meV_per_atom": 48, "magnetic_order": "none"}, "notes_on_the_results": {"notes": ["The free electrons' plasma energy is 6.45 eV (7.3 across c and 4.2 along c). The plasmon is given for light polarised across c, where the crystal conducts best. That polarisation's ε₁ first rises through zero at 9.51 eV, but with an ε₂ of 2.2 that is too damped to count as a plasmon. With such a loss a zero counts only if its width is under a fifth of its energy, and this one's width is 5.30 eV. That polarisation has no plasmon up to 24 eV.", "For light polarised across c, the ε₂ of the transitions between bands is already over 1 at 0.3 eV, the lowest energy that is looked at, so no onset is given.", "At 633 nm, depending on the polarisation, it reflects 77% across c and 71% along c, a contrast of 6 points.", "The absorption of a small sphere of it in water has no strong, clear peak between 0.5 and 5 eV, but rises to 111 μm² per μm³ by 5 eV. The sphere's plasmon needs ε₁ near −3.5 and a small ε₂.", "From 0.64 eV to 0.70 eV, ε₁ is negative for one polarisation and positive for another. But to count as hyperbolic it has to be larger in size than ε₂ in both, and no such range is 0.05 eV wide. Within that stretch it comes nearest at 0.68 eV, where ε is −87 + 99i across c and 2.6 + 134i along c."]}, "run_times": {"this_property": ["r²SCAN single point with independent-particle optics (6 atoms, 676 k-points, 338-point k-mesh for the optics, 105 bands, k·p interpolation between the k-points): 73 s on 4 vCPUs (AMD EPYC)."]}}